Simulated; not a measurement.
{"formula": "Na2Cu2S3", "space_group": "C2/m", "property": "orbital make-up of the electronic states", "method": {"name": "r²SCAN, with Löwdin's projections of the states", "program": "our DFT code", "known_error": "In our tests on 61 crystals, our DFT code and VASP agreed within 0.05 eV on a centre and 1 point on a share nine times in ten, but another choice of orbitals often changes a share by 10 to 60% of itself, and typically moves a centre by 0.1 eV, or by 0.3 for an early metal's d and 0.7 for a metal's p."}, "notes": ["Our DFT code projects the states on free atoms' orbitals, made orthogonal by Löwdin's method, and our own script averages over energy, so counts and shares are approximate.", "A shell's centre is the mean energy of the middle 80% of its filled states, over all its element's atoms, and its marks are the means around their 10% and 90% points. Its count includes its share of the bonds, so a formally empty shell has one too.", "Energies are from the Fermi level, and states are counted down to −12 eV, or −17 for S 3p. A shell may have gaps between its marks, so its centre is a mean and needn't be a level. Weight in a distant band can pull a mark far out, and the centre too.", "Densities of states are of both spins, and are converged to about 5%, except beside narrow peaks and in dips. Those at the Fermi level are averaged over about 0.1 eV, so beside a steep edge they take in its tail.", "The rest of the states lies in shells that aren't named, such as most elements' outer s, or in no orbital, as between the atoms. Most metals' empty p shells aren't projected on, so their neighbours' counts and shares take in part of that weight."], "structure": {"cell": {"a": 14.978, "b": 3.823, "c": 10.699, "beta": 124.83}, "sites": [["Na", "4i", 0.123, 0, 0.4695], ["Na", "4i", 0.2334, 0, 0.837], ["Cu", "4i", 0.0869, 0, 0.1516], ["Cu", "4i", 0.4664, 0, 0.1921], ["S", "4i", 0.1065, 0, 0.9526], ["S", "4i", 0.3473, 0, 0.7048], ["S", "4i", 0.435, 0, 0.3806]], "relaxed_in": "r²SCAN", "starting_structure": "a calculated one from the Alexandria database"}, "values": {"filled_shells": {"Cu 3d": {"electrons_per_atom": 9.6, "centre_eV": -2.3, "lower_mark_eV": -4.1, "upper_mark_eV": -0.8}, "S 3p": {"electrons_per_atom": 5.0, "centre_eV": -3.33, "lower_mark_eV": -5.4, "upper_mark_eV": -0.5}}, "states_at_the_fermi_level_per_eV_per_atom": 0.59, "mean_states_per_eV_per_atom_in_ranges_from_the_fermi_level": {"−1.5 to 0 eV": 0.77, "−0.3 to 0 eV": 0.71, "0 to 0.3 eV": 0.38, "0 to 1.5 eV": 0.095}, "shares_at_the_fermi_level_percent": {"S 3p": 56, "Cu 3d": 39, "the rest": 4}, "states_at_the_fermi_level_per_eV_per_atom_of_its_element": {"Cu 3d": 0.81, "S 3p": 0.77}}, "ground_state": {"method": "r²SCAN", "program": "our DFT code", "energy_above_hull_meV_per_atom": 23, "magnetic_order": "none"}, "notes_on_the_results": {"notes": ["Within 1.5 eV of the Fermi level the density of states, per eV and atom and averaged over about 0.1 eV, is highest (0.96) at −0.40 eV. Unaveraged, it is under 0.002, as in a gap or a very light band, from about +0.58 to +1.53 eV."]}, "run_times": {"this_property": ["Our DFT code, r²SCAN single point with density of states (14 atoms, 10×10×10 k-mesh, 18×18×18 k-mesh for the density of states): 2.6 min on 16 vCPUs (AMD EPYC)."]}}